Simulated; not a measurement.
{"formula": "Pt3Ga2Ge", "space_group": "P2_1/m", "property": "optical response and colour of a metal", "method": {"name": "r²SCAN", "program": "dft", "known_error": "In our tests on 21 metals, its reflectance near 633 nm missed the measured one by 4 percentage points in the median, but by 19 to 28 in copper, TiN and AuAl₂, and in an earlier test by 38 in VN."}, "notes": ["The spectrum is that of independent particles, without local fields or spin–orbit coupling. The free electrons' damping isn't calculated, but taken as 0.1 eV. The transitions between bands are smeared by 0.1 eV, and their lifetimes, which would smooth peaks and dips, are left out.", "A reflectance is a flat surface's at normal incidence, and the colour is that of its mirror reflection in daylight. They and ε are means over polarisations. The film is free-standing and has that mean ε, and the sunlight is AM1.5G. The sphere is far smaller than the wavelength, and a value for a range is a mean over photon energy.", "The lowest plasmon is taken as the first energy at which ε₁ rises through zero with an ε₂ under 2, or under 5 if that zero is sharp. The strongest peak of energy loss can lie far higher. Over 8 eV ε₁ often grazes zero, so the plasmon can be many eV wide, and another zero could have counted. Its energy hasn't been tested against measurement."], "caution": "The crystal's structure or ground state is in some doubt; see the notes after the results.", "structure": {"cell": {"a": 6.151, "b": 3.869, "c": 8.226, "beta": 100.39}, "sites": [["Pt", "2e", 0.1124, 0.25, 0.1533], ["Pt", "2e", 0.2964, 0.25, 0.4986], ["Pt", "2e", 0.2709, 0.25, 0.8376], ["Ga", "2e", 0.5416, 0.25, 0.2875], ["Ga", "2e", 0.6911, 0.25, 0.9567], ["Ge", "2e", 0.9286, 0.25, 0.6296]], "relaxed_in": "r²SCAN", "starting_structure": "a calculated one from the Alexandria database"}, "values": {"unscreened_plasma_energy_of_free_electrons_eV": 4.6, "least_unscreened_plasma_energy_over_polarisations_eV": 2.97, "polarisation_of_plasmon_and_onset": "in the direction in which the crystal conducts best", "lowest_plasmon_eV": 17.65, "interband_onset_eV": null, "reflectance_percent": {"450 nm": 51, "550 nm": 53, "633 nm": 57, "650 nm": 57}, "permittivity_at_633_nm": {"ε1": -0.89, "ε2": 22}, "interband_ε2": {"0.5 eV": 52, "0.75 eV": 31, "1 eV": 28, "1.25 eV": 29, "1.5 eV": 26, "2 eV": 21, "3 eV": 15, "5 eV": 8.5}, "plasmonic_quality_−ε1/ε2_at_633_nm": 0.04, "colour_CIELAB": {"L*": 78, "a*": 2, "b*": 3, "C*": 3}, "sunlight_absorbed_by_an_opaque_piece_percent": 42, "daylight_through_a_10_nm_film_percent": 23, "width_of_hyperbolic_range_eV": 0.0, "absorption_of_a_small_sphere_in_water_um2_per_um3": {"400 to 700 nm": 14, "700 to 1350 nm": 4.7}, "mean_interband_ε2_from_800_to_2500_nm": 31}, "ground_state": {"method": "r²SCAN", "program": "dft", "energy_above_hull_meV_per_atom": 77, "magnetic_order": "none"}, "notes_on_the_results": {"notes": ["The free electrons' plasma energy is 4.60 eV (6.2 along b, 4.0 at 25° from a and 3.0 at 15° from c). The plasmon is given for light polarised in the direction in which the crystal conducts best. That polarisation's ε₁ first rises through zero at 5.27 eV, but with an ε₂ of 7.7 that is too damped to count as a plasmon. The lowest zero that is sharp, or has little loss, is the plasmon at 17.65 eV.", "For light polarised in the direction in which the crystal conducts best, the ε₂ of the transitions between bands is already over 1 at 0.3 eV, the lowest energy that is looked at, so no onset is given. A clear window, in which it stays under 1 just above the plasmon, is looked for only where the plasmon lies under 5 eV.", "At 633 nm, by axis, ε is −8.8 + 23i along b, 0.06 + 23i at 49° from c and 6.0 + 21i at 38° from a. Depending on the polarisation, the reflectance runs from 51 to 64%, a contrast of 13 points.", "The absorption of a small sphere of it in water has no strong, clear peak between 0.5 and 5 eV, but rises to 58 μm² per μm³ by 5 eV. The sphere's plasmon needs ε₁ near −3.5 and a small ε₂.", "From 0.68 eV to 5.35 eV, ε₁ is negative for one polarisation and positive for another. But to count as hyperbolic it has to be larger in size than ε₂ in both, and no such range is 0.05 eV wide. Within that stretch it comes nearest at 1.01 eV, where ε is −16 + 31i along b and 12 + 24i at 23° from c.", "The remaining notes are on the crystal's structure and ground state.", "The crystal's relaxation moved far from the starting structure."]}, "run_times": {"this_property": ["r²SCAN single point with independent-particle optics (12 atoms, 320 k-points, 184 bands, k·p interpolation between the k-points): 1.8 min on 16 vCPUs (Intel Xeon)."]}}